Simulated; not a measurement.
{"formula": "Sr3Pd7Sb2", "space_group": "P2/m", "property": "Mössbauer parameters", "of": {"nucleus": "121Sb"}, "method": {"name": "r²SCAN", "program": "dft", "known_error": "In our tests its isomer shifts missed 16 measured ones by 0.5 mm/s on average, and its quadrupole couplings missed 83 measured ones of various elements, three of them Sb's, by 10% in the median."}, "notes": ["The parameters are for atoms at rest. Velocities are for the γ ray of 37.13 keV. The coupling is eQVzz, for the ground level's tabulated quadrupole moment Q of −543 mb (Stone, IAEA, INDC(NDS)-0833, 2021).", "The isomer shift is against InSb, from the density at the nucleus by a straight line that is fitted to the measured shifts of 16 sites. In our tests that line put InSb itself at +0.47 mm/s, and not at zero. How well it ranks similar crystals hasn't been tested.", "Spin–orbit coupling is left out, which can move the gradients at and beside Sb. In our tests it moved some heavy elements' by next to nothing, and Bi's in Bi₂Se₃ by over half.", "Where the asymmetry is near 1, the signs and Vzz's axis say little."], "structure": {"cell": {"a": 5.115, "b": 4.485, "c": 11.907, "beta": 96.53}, "sites": [["Sr", "1a", 0, 0, 0], ["Sr", "2m", 0.2211, 0, 0.3642], ["Pd", "1e", 0.5, 0.5, 0], ["Pd", "2m", 0.4639, 0, 0.8556], ["Pd", "2n", 0.2123, 0.5, 0.1806], ["Pd", "2n", 0.2705, 0.5, 0.5518], ["Sb", "2n", 0.2637, 0.5, 0.7716]], "relaxed_in": "r²SCAN", "starting_structure": "a calculated one from the Alexandria database"}, "values": {"sites": {"Sb": {"isomer_shift_mm_per_s": 1.92, "quadrupole_coupling_mm_per_s": 5.06, "Vzz_1e21_V_per_m2": -11.5, "asymmetry": 0.9, "Vzz_axis": "along a (towards a neighbouring Pd)"}}}, "ground_state": {"method": "r²SCAN", "program": "dft", "energy_above_hull_meV_per_atom": 65, "magnetic_order": "none"}, "notes_on_the_results": {"notes": ["By Löwdin's projections, Sb's valence shell holds 1.47 s and 3.45 p electrons, of which the p orbital along the axis of Vzz holds 1.22 electrons, and the two across it 1.12 each on average. These counts move charge from anions to cations, so they compare only between sites with like neighbours, and to about 0.03 electron. In our tests an imbalance of under 0.2 electron followed the gradient poorly. In a few test crystals an s electron was worth about −19 mm/s of shift, and a p electron +1."]}, "run_times": {"this_property": ["r²SCAN single point with electric field gradients, 2 runs (12 atoms): 14 s (336 k-points) and 41 s (720 k-points) on 16 vCPUs (Intel Xeon).", "r²SCAN single point (12 atoms, 336 k-points): 31 s on 16 vCPUs (Intel Xeon).", "Together these used 23 vCPU-minutes."]}}